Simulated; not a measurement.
{"formula": "Y2Co2In", "space_group": "Immm", "property": "relaxed structure and formation energy", "method": {"name": "r²SCAN", "program": "dft", "known_error": "On magnetic metals in our tests, it missed measured formation enthalpies by 0.08 eV per atom and volumes by 2% on average. Its competing phases and elements may have used any of our builds. Put on one zero, their energies agreed within 0.13 meV per atom in nine of ten, but about one magnetic run in fifty ended in another state."}, "notes": ["A learned potential took the relaxation's first steps, and DFT finished it. No distortion of lower symmetry was looked for, except any that an order of spins or orbitals brings, so the crystal may be unstable against one.", "The hull is built from a list of measured and predicted phases of these elements, in the same method. Most of those were relaxed by a learned potential and then loosely by DFT, which in a few left the potential's cell as it was.", "In our tests the cohesive energies of 22 transition metals missed by 0.4 eV per atom on average, and a compound carries its elements' errors in proportion.", "The states at the Fermi level are averaged over about 0.1 eV.", "The formation energy is relative to hcp Y (ferromagnetic in r²SCAN, unlike the real metal; the moments lower that metal by about 40 meV per Y atom), ferromagnetic fcc Co (lower in r²SCAN than its usual form) and tetragonal In.", "r²SCAN puts the magnetic metals Cr, Fe and Co too low in energy beside many of their compounds, so one that has been made can seem unstable, most of all where that element is among its competing phases. In our tests, the formation energies of CoSb, Co₂P, Zr₂Co, HfCo₂, FeGe, FeSi and Cr₃Si lay about 0.1 to 0.2 eV per atom above measured ones, but those of Pt's alloys with Cr or Fe (CrPt₃, FePt, FePt₃ and Fe₃Pt) lay about as far below.", "r²SCAN can give a metal moments that are too large, or that the real one lacks, and can choose the wrong order."], "caution": "Some of these results are doubtful; see the notes after them.", "values": {"formation_energy_eV_per_atom": -0.252, "energy_above_hull_meV_per_atom": 98, "cohesive_energy_eV_per_atom": 4.27, "band_gap_eV": 0.0, "states_at_fermi_level_per_eV_per_atom": 0.77, "unenhanced_sommerfeld_coefficient_mJ_per_K2_per_mol_of_atoms": 1.82, "density_g_per_cm3": 6.62, "volume_Å3_per_atom": 20.61, "magnetic_order": "ferromagnetic", "kind_of_order_is_decided_in_this_method": false, "net_moment_μB_per_formula_unit": 1.99, "dimensions_of_bonding": 3, "is_polar": false, "nearest_neighbours_Å": {"Co–Co": 2.2, "Co–In": 2.77, "Y–Co": 2.96}, "neighbours": {"Y": "6 Co (4 at 2.96 and 2 at 3.05 Å), 4 In (2 at 3.28 and 2 at 3.34 Å) and 5 Y (1 at 3.45 and 4 at 3.65 Å)", "Co": "1 Co at 2.20 Å, 2 In at 2.77 Å and 6 Y (4 at 2.96 and 2 at 3.05 Å)", "In": "4 Co at 2.77 Å and 8 Y (4 at 3.28 and 4 at 3.34 Å)"}, "lowest_mixture_of_other_formulas": [{"formula": "Y3In2", "space_group": "I4/mcm", "share_of_atoms": 0.5, "formation_energy_eV_per_atom": -0.592, "structure_is_by_analogy": true}, {"formula": "Y3Co8", "space_group": "Im-3m", "share_of_atoms": 0.308, "formation_energy_eV_per_atom": -0.14, "structure_is_by_analogy": true}, {"formula": "YCo11", "space_group": "I4_1/amd", "share_of_atoms": 0.192, "formation_energy_eV_per_atom": -0.06, "structure_is_from": "our own calculations"}], "energy_above_that_mixture_meV_per_atom": 98}, "structure": {"cell": {"a": 4.278, "b": 5.71, "c": 8.437}, "sites": [["Y", "4i", 0, 0, 0.2953], ["Co", "4g", 0, 0.3072, 0], ["In", "2b", 0, 0.5, 0.5]], "relaxed_in": "r²SCAN", "before_relaxation": {"source": "a guess, made by putting other elements into another crystal's structure, and relaxing or resizing it with learned potentials", "space_group": "Immm", "cell": {"a": 4.224, "b": 5.618, "c": 8.476}, "sites": [["Y", "4i", 0, 0, 0.296], ["Co", "4g", 0, 0.3037, 0], ["In", "2b", 0, 0.5, 0.5]]}}, "notes_on_the_results": {"notes": ["Another structure of this formula, one built by analogy with a form of Y₂Ni₂In, in space group Cmmm, lies 85 meV per atom below the crystal. That structure has a formation energy of −0.337 eV per atom and 21.0 Å³ per atom, and is listed with 5 atoms in its primitive cell. On its own mesh of k-points, that structure's gap is zero in r²SCAN.", "The relaxed crystal is itself among the listed phases, one built by analogy with a form of Y₂Co₂Ga.", "The magnetic order is undecided, since the lowest states are too close to rank with confidence."]}, "run_times": {"relaxation_and_ground_state": ["The learned potential PET-OMat, first guess at the structure, which DFT may not use (5 atoms): 9 s on 4 vCPUs (AMD EPYC).", "r²SCAN single point, 11 runs: from 7 s (5 atoms, 288 k-points, light settings) to 78 s (5 atoms, 864 k-points, spin-polarised) on 4 vCPUs (Intel Xeon), summing to 5.3 min.", "r²SCAN single point, 9 runs (spin-polarised): from 6 s (10 atoms, 144 k-points, light settings) to 26 s (10 atoms, 512 k-points) on 16 vCPUs, summing to 2.0 min.", "r²SCAN relaxation, 5 runs (spin-polarised): from 16 s (10 atoms, 180 k-points, 6 steps) to 2.1 min (10 atoms, 216 k-points, 6 steps) on 16 vCPUs, summing to 4.4 min.", "r²SCAN single point (10 atoms, 180 k-points, spin-polarised, light settings): 19 s on 16 vCPUs (Intel Xeon).", "r²SCAN single point (10 atoms, 144 k-points, spin-polarised, light settings): 66 s on 4 vCPUs (Intel Xeon).", "r²SCAN single point with band energies (5 atoms, 1,024 k-points, bands at 348 k-points, spin-polarised): 16 s on 16 vCPUs (AMD EPYC).", "Together these used 2.3 vCPU-hours."]}}